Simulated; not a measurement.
{"formula": "FeIr2Al3", "space_group": "P4/mmm", "property": "relaxed structure and formation energy", "method": {"name": "r²SCAN", "program": "our DFT code", "known_error": "On magnetic metals in our tests, it missed measured formation enthalpies by 0.08 eV per atom and volumes by 2% on average. Its competing phases and elements may have used any of our builds. Put on one zero, their energies agreed within 0.13 meV per atom in nine of ten, but about one magnetic run in fifty ended in another state."}, "notes": ["A learned potential took the relaxation's first steps, and DFT finished it. No distortion of lower symmetry was looked for, except any that an order of spins or orbitals brings, so the crystal may be unstable against one.", "The values with spin–orbit coupling rest on a further run, with no atom moved and the spins started along c. All the others leave it out. In our tests on six compounds, our DFT code and VASP differed by 0.01 eV per atom on average in the coupling's effect on the formation energy.", "The hull is built from a list of measured and predicted phases of these elements, in the same method. Most of those were relaxed by a learned potential and then loosely by DFT, which in a few left the potential's cell as it was.", "In our tests the cohesive energies of 22 transition metals missed by 0.4 eV per atom on average, and a compound carries its elements' errors in proportion.", "The states at the Fermi level are averaged over about 0.1 eV.", "A label such as Al1 counts that element's sites, in the structure's order.", "The formation energy is relative to ferromagnetic bcc Fe, fcc Ir and fcc Al.", "Our list of phases has no other structure of this formula, so none was compared.", "r²SCAN puts the magnetic metals Cr, Fe and Co too low in energy beside many of their compounds, so one that has been made can seem unstable, most of all where that element is among its competing phases. In our tests, the formation energies of CoSb, Co₂P, Zr₂Co, HfCo₂, FeGe, FeSi and Cr₃Si lay about 0.1 to 0.2 eV per atom above measured ones, but those of Pt's alloys with Cr or Fe (CrPt₃, FePt, FePt₃ and Fe₃Pt) lay about as far below."], "caution": "Some of these results are doubtful; see the notes after them.", "structure": {"cell": {"a": 2.939, "c": 8.853}, "sites": [["Fe", "1a", 0, 0, 0], ["Ir", "2g", 0, 0, 0.3284], ["Al", "1d", 0.5, 0.5, 0.5], ["Al", "2h", 0.5, 0.5, 0.1512]], "relaxed_in": "r²SCAN", "before_relaxation": {"source": "a calculated one from the Alexandria database", "space_group": "P4/mmm", "cell": {"a": 2.966, "c": 8.905}, "sites": [["Fe", "1a", 0, 0, 0], ["Ir", "2g", 0, 0, 0.3286], ["Al", "1d", 0.5, 0.5, 0.5], ["Al", "2h", 0.5, 0.5, 0.1508]]}}, "values": {"formation_energy_eV_per_atom": -0.767, "energy_above_hull_meV_per_atom": 40, "cohesive_energy_eV_per_atom": 5.72, "band_gap_eV": 0.0, "states_at_fermi_level_per_eV_per_atom": 0.27, "unenhanced_sommerfeld_coefficient_mJ_per_K2_per_mol_of_atoms": 0.64, "density_g_per_cm3": 11.32, "volume_Å3_per_atom": 12.75, "magnetic_order": "ferromagnetic", "kind_of_order_is_decided_in_this_method": false, "net_moment_μB_per_formula_unit": 0.11, "formation_energy_with_spin_orbit_eV_per_atom": -0.75, "band_gap_with_spin_orbit_eV": 0.0, "states_at_fermi_level_with_spin_orbit_per_eV_per_atom": 0.27, "dimensions_of_bonding": 3, "is_polar": false, "nearest_neighbours_Å": {"Fe–Al": 2.47, "Ir–Al": 2.57}, "neighbours": {"Fe": "8 Al at 2.47 Å, 2 Ir at 2.91 Å and 4 Fe at 2.94 Å", "Ir": "8 Al (4 at 2.57 and 4 at 2.60 Å), 1 Fe at 2.91 Å and 5 Ir (4 at 2.94 and 1 at 3.04 Å)", "Al1": "8 Ir at 2.57 Å and 4 Al at 2.94 Å", "Al2": "4 Fe at 2.47 Å, 4 Ir at 2.60 Å and 5 Al (1 at 2.68 and 4 at 2.94 Å)"}, "lowest_mixture_of_other_formulas": [{"formula": "FeIr5Al6", "space_group": "Cmmm", "share_of_atoms": 0.667, "formation_energy_eV_per_atom": -0.933, "structure_is_from": "Alexandria"}, {"formula": "Fe2Al", "space_group": "P-3m1", "share_of_atoms": 0.167, "formation_energy_eV_per_atom": -0.227, "structure_is_from": "Alexandria"}, {"formula": "IrAl2", "space_group": "Cmcm", "share_of_atoms": 0.167, "formation_energy_eV_per_atom": -0.881, "structure_is_by_analogy": true}], "energy_above_that_mixture_meV_per_atom": 40}, "notes_on_the_results": {"notes": ["The relaxed crystal is itself among the listed phases, one from Alexandria.", "The magnetic order is undecided, since the lowest states are too close to rank with confidence. DFT often gives a metal weak moments that the real one lacks, so this one's may not be real."]}, "run_times": {"relaxation_and_ground_state": ["The learned potential PET-OMat, first guess at the structure, which DFT may not use (6 atoms): 14 s on 4 vCPUs (AMD EPYC).", "Our DFT code, r²SCAN single point, 21 runs: from 6 s (6 atoms, 392 k-points, light settings) to 27 s (12 atoms, 200 k-points, spin-polarised, light settings) on 4 vCPUs (AMD EPYC), summing to 4.6 min.", "Our DFT code, r²SCAN single point, 3 runs (spin-polarised): from 13 s (12 atoms, 576 k-points) to 29 s (24 atoms, 128 k-points, light settings) on 16 vCPUs (AMD EPYC), summing to 59 s.", "Our DFT code, r²SCAN relaxation, 4 runs (spin-polarised): from 7 s (6 atoms, 486 k-points, 5 steps) to 45 s (12 atoms, 216 k-points, 19 steps) on 16 vCPUs (AMD EPYC), summing to 81 s.", "Our DFT code, r²SCAN relaxation, with its SCF unconverged, 2 runs (6 atoms, 432 k-points, spin-polarised, 1 step): 37 to 38 s each on 16 vCPUs (AMD EPYC).", "Our DFT code, r²SCAN relaxation, 2 runs (6 atoms, 432 k-points, spin-polarised, 10 steps): 3.1 min each on 16 vCPUs (AMD EPYC).", "Our DFT code, r²SCAN single point with band energies (6 atoms, 1,152 k-points, bands at 256 k-points, spin-polarised): 9 s on 16 vCPUs (AMD EPYC).", "Our DFT code, r²SCAN single point with density of states (6 atoms, 288 k-points, 2,304-point k-mesh for the density of states, spin-polarised): 18 s on 4 vCPUs (AMD EPYC).", "Our DFT code, r²SCAN+SOC single point with density of states (6 atoms, 288 k-points, 2,304-point k-mesh for the density of states): 13 s on 16 vCPUs (AMD EPYC).", "Together these used 3.0 vCPU-hours."]}}